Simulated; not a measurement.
{"material": "amorphous Fe₇₆B₁₆Co₈", "nominal_atomic_percent": {"B": 16.0, "Co": 8.0, "Fe": 76.0}, "how_its_cells_were_made": "The learned potential PET-OMat-S 1.0 cooled 4 melts of about 100 atoms (starting temperature 2500 to 3000 K) at 70 to 83 K/ps, with its pressure corrected to DFT's, to 45% of their starting temperature, and then to 300 K in a few ps. VASP, in r²SCAN at one k-point, with collinear spin from a ferromagnetic start, then relaxed each glass's atoms and volume at 0 K. So fast a quench leaves more disorder than a real glass has, and the composition may really crystallise or unmix.", "cell": "Number 3 of 4. One cell's values scatter about the glass's.", "atoms_in_the_cell": {"B": 16, "Co": 8, "Fe": 76}, "structure": {"method": "A learned potential's quench, relaxed in r²SCAN by VASP.", "cubic_cell_side_angstrom": 10.269, "positions_angstrom": {"B": [[9.1, 2.0, 3.04], [10.05, 4.99, 8.92], [3.03, 7.23, 5.99], [2.34, 0.66, 7.22], [0.81, 5.31, 0.17], [5.61, 3.03, 5.69], [1.37, 9.76, 4.39], [7.55, 1.35, 7.95], [4.72, 3.59, 7.18], [7.06, 5.53, 10.04], [5.58, 10.2, 4.1], [3.39, 9.17, 9.68], [2.54, 2.57, 0.57], [9.22, 8.91, 9.98], [3.64, 5.99, 9.21], [4.67, 9.95, 5.57]], "Co": [[2.29, 8.87, 2.56], [0.77, 1.66, 7.97], [2.77, 9.34, 5.89], [7.83, 2.62, 4.73], [9.0, 5.12, 0.48], [0.27, 3.22, 4.39], [8.21, 6.38, 3.08], [1.76, 5.51, 8.53]], "Fe": [[8.94, 2.59, 0.93], [5.55, 6.46, 2.86], [2.74, 2.49, 2.72], [6.54, 3.57, 9.79], [9.78, 0.68, 4.52], [0.71, 9.15, 0.88], [7.34, 7.2, 7.07], [8.96, 7.97, 5.29], [10.11, 8.68, 3.28], [5.93, 5.12, 6.28], [7.1, 1.32, 10.15], [3.46, 0.35, 3.7], [8.37, 4.84, 5.66], [1.02, 7.75, 6.48], [0.72, 6.51, 1.98], [8.81, 4.15, 3.04], [2.57, 7.34, 0.19], [4.57, 8.47, 1.41], [2.66, 4.7, 0.93], [7.03, 3.22, 7.19], [0.92, 0.87, 2.65], [9.71, 6.28, 7.22], [5.22, 2.08, 3.86], [6.84, 4.64, 1.67], [8.99, 2.88, 8.84], [6.75, 7.01, 1.05], [8.96, 7.79, 1.37], [5.14, 7.85, 9.28], [3.0, 1.35, 9.12], [3.98, 1.54, 6.25], [1.72, 1.54, 5.27], [7.01, 2.36, 2.29], [2.94, 0.37, 1.09], [7.56, 0.46, 3.9], [6.36, 4.39, 4.06], [6.53, 9.01, 5.49], [4.23, 9.84, 7.73], [5.38, 1.87, 8.38], [3.72, 5.48, 7.16], [7.95, 7.3, 9.33], [6.32, 1.04, 6.12], [10.15, 5.96, 4.45], [4.83, 5.7, 0.6], [3.22, 6.61, 2.41], [0.66, 3.61, 1.78], [1.11, 3.43, 9.51], [9.41, 8.56, 7.9], [9.21, 1.98, 6.54], [6.71, 9.63, 8.22], [2.49, 3.19, 7.31], [0.19, 7.15, 9.58], [5.03, 0.06, 10.0], [5.69, 0.35, 2.03], [4.4, 4.25, 2.65], [0.49, 10.07, 6.53], [6.95, 8.61, 2.95], [4.43, 8.32, 4.11], [6.69, 6.8, 4.82], [1.48, 9.55, 8.81], [0.11, 3.97, 6.95], [1.77, 5.38, 5.91], [0.74, 1.29, 0.19], [5.65, 5.56, 8.52], [4.96, 7.63, 6.62], [1.88, 7.38, 4.27], [8.34, 10.08, 6.45], [3.84, 3.79, 9.21], [7.1, 9.24, 0.4], [4.06, 5.97, 4.66], [1.97, 4.8, 3.51], [4.73, 2.42, 0.84], [8.84, 0.18, 1.69], [9.17, 0.46, 9.02], [3.65, 3.68, 5.08], [8.05, 5.05, 8.29], [2.85, 7.69, 8.08]]}}, "density": {"method": "The volume that VASP's r²SCAN gave after the learned potential's quench.", "known_error": "Against 31 measured amorphous metals it was 3% high on average, and its root-mean-square error in a change was 9%.", "g_per_cm3": 7.5}}